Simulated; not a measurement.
{"formula": "Tl4PbTe3", "space_group": "I4/mcm", "property": "the gap in a hybrid made for molecules, with unscreened exchange at long range", "method": {"name": "a long-range corrected hybrid, starting from the crystal as relaxed in r²SCAN+rVV10", "program": "dft", "settings": {"hybrid": "LC-wPBE"}, "run_in": "LC-ωPBE", "as_run": ["The DFT code calculated the crystal as relaxed in r²SCAN+rVV10, with no atom moved, in LC-ωPBE, which has no exact exchange at short range and 100% at long range, on PBE."], "in_general": "CAM-B3LYP (Yanai et al., 2004) and LC-ωPBE (Vydrov and Scuseria, 2006) lack a crystal's screening. Spin–orbit coupling and zero-point motion are left out. Allowing for those, in our tests CAM-B3LYP's gaps were 1 to 3 eV too wide in semiconductors and main-group oxides, and LC-ωPBE's 4 to 5, reaching 5 and 7 with partly filled d shells. CAM-B3LYP was within about 1 eV in alkali halides and alkaline-earth fluorides. The DFT code gives the levels and the moments. Our own scripts find the band edges, taking levels between the k-mesh's points from a like hybrid of shorter range.", "caveats": ["Spin–orbit coupling, which is left out, may narrow this gap. In our tests on 186 insulators with lead, pooled over methods from PBE and r²SCAN to hybrids and G₀W₀, it took 0.3 eV off the gap in the median, and up to 1.4."]}, "notes": ["The DFT code calculated the crystal as relaxed in r²SCAN+rVV10, with no atom moved, in LC-ωPBE, which has no exact exchange at short range and 100% at long range, on PBE."], "values": {"band_gap_by_LC-ωPBE_in_eV": 3.76}, "structure": {"cell": {"a": 8.87, "c": 13.137}, "sites": [["Tl", "16l", 0.146, 0.646, 0.1605], ["Pb", "4c", 0, 0, 0], ["Te", "4a", 0, 0, 0.25], ["Te", "8h", 0.3356, 0.8356, 0]], "relaxed_in": "r²SCAN+rVV10", "starting_structure": "a measured one from the Crystallography Open Database"}, "notes_on_the_results": {"notes": ["Band gap (LC-ωPBE): 3.76 eV, direct, at Γ. Spin–orbit coupling, which is left out, may narrow this gap. In our tests on 186 insulators with lead, pooled over methods from PBE and r²SCAN to hybrids and G₀W₀, it took 0.3 eV off the gap in the median, and up to 1.4. r²SCAN+rVV10's own gap is 0.36 eV, and direct."]}, "run_times": {"this_calculation": ["LC-ωPBE single point (16 atoms, 3×3×3 k-mesh): 2.7 min on 16 vCPUs (AMD EPYC).", "The DFT code, double-range-separated hybrid single point with band energies (16 atoms, 3×3×3 k-mesh, bands at 3 k-points): 3.4 min on 16 vCPUs (AMD EPYC).", "Together these used 97 vCPU-minutes."]}}